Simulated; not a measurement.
{"formula": "MgSiAs2", "space_group": "I-42d", "property": "phonon spectrum", "method": {"name": "harmonic phonons by finite displacements in r²SCAN", "program": "The DFT code for the forces and phonopy 4.13 for the interpolation, with our own scripts for the force constants and sums", "known_error": "In our tests of r²SCAN on insulators without moments, the highest optical frequency at Γ, without any longitudinal shift, was typically 1.3% from the measured one (91 crystals) and the entropy at 298 K 1.2% (62), with nine in ten within about 6 and 4%, but one soft polar mode was 30% too low."}, "notes": ["The force constants are from frozen waves at 4 distinct wavevectors, on a superlattice that is at least 11 Å across.", "The LO–TO splitting is from Born charges and ε∞ found by perturbation theory with r²SCAN.", "The optical frequencies at Γ are without the shift of the longitudinal modes.", "The sums over the modes are given whether or not the crystal survives to each temperature, and leave out anharmonicity and thermal expansion.", "An instability between the calculated wavevectors could be missed, as could a weak one to a uniform strain.", "The Debye temperature is that of a Debye spectrum with the same mean frequency, and can lie far from the usual one, which rests on the sound waves.", "The dispersion's lines are in the reciprocal axes of the conventional cell, and run from Γ up to the wave that doubles the primitive cell. A point with * is interpolated, which is least sure for the lowest branches, and can make a real mode imaginary. At ζ = 0 the longitudinal modes have their shift for that direction.", "Wavevectors q are in the reciprocal axes of the conventional cell.", "The remaining notes are on the crystal's structure and ground state.", "The gap in r²SCAN is typically 20 to 30% too narrow, by our tests."], "structure": {"cell": {"a": 5.916, "c": 10.691}, "sites": [["Mg", "4a", 0, 0, 0], ["Si", "4b", 0, 0, 0.5], ["As", "8d", 0.2867, 0.25, 0.125]], "relaxed_in": "r²SCAN", "starting_structure": "a calculated one from the Materials Project"}, "values": {"has_imaginary_modes": false, "highest_frequency_cm-1": 426, "optical_frequencies_at_gamma_cm-1": [86, 86, 126, 137, 139, 139, 170, 196, 220, 265, 281, 281, 286, 286, 286, 364, 374, 374, 388, 393, 393], "highest_longitudinal_frequency_at_gamma_cm-1": 415, "frequencies_at_zone_boundary_cm-1": {"q = (1/2, 0, 1/2)": [62, 76, 89, 92, 114, 116, 130, 142, 144, 148, 175, 209, 257, 257, 287, 290, 297, 304, 364, 370, 379, 394, 395, 413], "q = (1/2, 1/2, 0)": [68, 68, 71, 71, 90, 90, 124, 124, 173, 173, 208, 208, 271, 271, 288, 288, 291, 291, 375, 375, 389, 389, 401, 401], "q = (0, 0, 1)": [70, 70, 89, 89, 97, 97, 102, 102, 139, 139, 214, 214, 276, 276, 278, 278, 296, 296, 371, 371, 387, 387, 426, 426]}, "dispersion_cm-1": {"(ζ, 0, 0)": {"ζ = 0": [0, 0, 0, 86, 86, 126, 137, 139, 139, 170, 196, 220, 265, 281, 283, 286, 286, 299, 364, 374, 376, 388, 393, 415], "ζ = 1/4*": [44, 45, 71, 87, 91, 117, 133, 140, 141, 160, 192, 215, 258, 269, 287, 288, 293, 301, 362, 375, 381, 383, 393, 414], "ζ = 1/2*": [67, 78, 79, 91, 116, 120, 129, 131, 145, 149, 183, 204, 257, 257, 288, 292, 295, 305, 363, 375, 376, 391, 395, 415], "ζ = 3/4*": [72, 83, 85, 88, 99, 105, 112, 115, 143, 155, 197, 205, 266, 267, 282, 287, 296, 302, 372, 375, 381, 382, 414, 422], "ζ = 1": [70, 70, 89, 89, 97, 97, 102, 102, 139, 139, 214, 214, 276, 276, 278, 278, 296, 296, 371, 371, 387, 387, 426, 426]}, "(ζ, ζ, 0)": {"ζ = 0": [0, 0, 0, 86, 86, 126, 137, 139, 139, 170, 196, 220, 265, 281, 283, 286, 286, 299, 364, 374, 376, 388, 393, 415], "ζ = 1/8*": [30, 35, 51, 85, 90, 120, 134, 140, 140, 166, 195, 217, 262, 276, 284, 285, 292, 301, 363, 375, 379, 385, 394, 412], "ζ = 1/4*": [56, 66, 79, 87, 94, 112, 122, 130, 140, 167, 198, 212, 261, 270, 285, 286, 294, 302, 364, 376, 381, 386, 398, 405], "ζ = 3/8*": [70, 70, 77, 81, 93, 98, 108, 137, 149, 177, 205, 209, 266, 270, 286, 288, 293, 297, 369, 377, 382, 394, 397, 402], "ζ = 1/2": [68, 68, 71, 71, 90, 90, 124, 124, 173, 173, 208, 208, 271, 271, 288, 288, 291, 291, 375, 375, 389, 389, 401, 401]}, "(0, 0, ζ)": {"ζ = 0": [0, 0, 0, 86, 86, 126, 137, 139, 139, 170, 196, 220, 277, 281, 281, 286, 286, 286, 374, 374, 385, 388, 393, 393], "ζ = 1/4*": [22, 22, 36, 86, 86, 123, 129, 135, 135, 174, 198, 217, 277, 279, 279, 285, 289, 289, 373, 373, 385, 388, 398, 398], "ζ = 1/2*": [44, 44, 71, 85, 85, 114, 116, 124, 124, 174, 204, 213, 276, 278, 278, 283, 293, 293, 372, 372, 385, 388, 410, 410], "ζ = 3/4*": [63, 63, 85, 85, 95, 102, 111, 111, 116, 162, 211, 214, 275, 278, 278, 279, 295, 295, 371, 371, 386, 388, 421, 421], "ζ = 1": [70, 70, 89, 89, 97, 97, 102, 102, 139, 139, 214, 214, 276, 276, 278, 278, 296, 296, 371, 371, 387, 387, 426, 426]}}, "density_of_states": {"bin_width_cm-1": 25, "percent_of_modes": [0, 1, 7, 11, 10, 7, 5, 4, 5, 0, 8, 15, 2, 0, 6, 13, 6, 0]}, "mean_frequency_cm-1": 229, "mean_frequency_by_element_cm-1": {"Mg": 241, "Si": 338, "As": 168}, "debye_temperature_of_the_mean_frequency_K": 438, "widest_gap_cm-1": 56, "branch_groups": [{"branches": 12, "range_cm-1": [0, 220], "kinetic_energy_percent": {"As": 79, "Mg": 12}}, {"branches": 6, "range_cm-1": [256, 305], "kinetic_energy_percent": {"Mg": 74, "As": 25}}, {"branches": 6, "range_cm-1": [361, 426], "kinetic_energy_percent": {"Si": 81, "As": 18}}], "zero_point_energy_meV_per_atom": 42.5, "vibrational_free_energy_meV_per_atom": {"50 K": 42, "100 K": 39, "200 K": 24, "298 K": -1, "600 K": -117, "1000 K": -330}, "vibrational_entropy_J_per_K_mol_atoms": {"50 K": 2.8, "100 K": 8.8, "200 K": 19.9, "298 K": 28.2, "600 K": 44.6, "1000 K": 57.1}, "isochoric_heat_capacity_J_per_K_mol_atoms": {"50 K": 5.6, "100 K": 12.2, "200 K": 19.5, "298 K": 22.1, "600 K": 24.2, "1000 K": 24.7}, "isochoric_specific_heat_at_298_K_J_per_g_K": 0.437, "mean_on_site_force_constant_N_per_m": {"Mg": 93, "Si": 208, "As": 164}, "rms_displacement_along_one_axis_at_298_K_Å": {"Mg": 0.115, "Si": 0.089, "As": 0.094}, "rms_displacement_along_one_axis_at_0_K_Å": {"Mg": 0.061, "Si": 0.049, "As": 0.043}, "rms_displacement_by_axis_at_298_K_Å": {"Mg": {"c": 0.126, "perpendicular to c": 0.108}, "Si": {"c": 0.088, "perpendicular to c": 0.09}, "As": {"c": 0.1, "perpendicular to c": 0.091}}}, "ground_state": {"method": "r²SCAN", "program": "dft", "energy_above_hull_meV_per_atom": 0, "magnetic_order": "none"}, "notes_on_the_results": {"notes": ["The zone's boundary is listed only where a wave doubles the cell. The softest mode there has 77% of its kinetic energy on As, 13% on Si and 11% on Mg. As moves furthest."]}, "run_times": {"this_property": ["r²SCAN single point, 9 runs (8 atoms, 128 k-points): 17 to 32 s each on 4 vCPUs (AMD EPYC), summing to 4.3 min.", "r²SCAN single point, 23 runs (16 atoms, 64 k-points): 12 to 32 s each on 16 vCPUs, summing to 6.5 min.", "r²SCAN DFPT permittivity and Born charges with their ground state (8 atoms, 75 k-points, 7×7×7 k-mesh for the density and further k-points of its own for the field's response): 27 s on 16 vCPUs (AMD EPYC).", "phonopy, phonon spectrum and thermal properties from given force constants (8 atoms): 2 s on 4 vCPUs (Intel Xeon).", "phonopy, phonon density of states from given force constants (8 atoms): 2 s on 4 vCPUs (Intel Xeon).", "phonopy, phonon dispersion from given force constants (8 atoms): 1 s on 4 vCPUs (Intel Xeon).", "Together these used 2.1 vCPU-hours."]}}